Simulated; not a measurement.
{"formula": "Ag3UI2Br6", "space_group": "C2/m", "property": "relaxed structure and formation energy", "method": {"name": "r²SCAN+U (U = 1 eV on uranium)", "program": "dft", "known_error": "On oxides and halides of Ce and uranium in our tests, it missed measured formation enthalpies by 0.04 eV per atom on average."}, "notes": ["A learned potential took the relaxation's first steps, and DFT finished it. No distortion of lower symmetry was looked for, except any that an order of spins or orbitals brings, so the crystal may be unstable against one.", "The values with spin–orbit coupling rest on a further run, with no atom moved and the spins started along c. All the others leave it out.", "The hull is built from a list of measured and predicted phases of these elements, in the same method. Most of those were relaxed by a learned potential and then loosely by DFT, which in a few left the potential's cell as it was.", "The energies of the metals with a U, and of O₂, F₂ and Cl₂, each have a shift that is fitted to measured formation enthalpies.", "A label such as Ag1 counts that element's sites, in the structure's order.", "Our list of phases has no other structure of this formula, so none was compared.", "The moments on uranium are the spins alone, without the orbital moment, which opposes the spin and is usually as large or larger. The real moments on uranium, and their order, may be quite different, or they may vanish.", "Uranium has no stable isotope, so this crystal is radioactive.", "Its gap is called direct or indirect in the zone of the magnetic cell, which is twice as large as the crystal's primitive cell and folds its bands.", "The formation energy isn't corrected for spin–orbit coupling.", "In our tests on UO₂, CeO₂ and CeF₃, the gap in r²SCAN+U was about 1 to 3 eV too narrow (against the measured gaps in Chen and Kaltsoyannis, J. Phys. Chem. C 126, 11426, 2022; Lukens et al., Chemical Science, 2023; and Itoh et al., Journal of Luminescence, 2009).", "r²SCAN+U can choose the wrong magnetic order, or give one to a crystal that really has none."], "caution": "Some of these results are doubtful; see the notes after them.", "values": {"formation_energy_eV_per_atom": -0.849, "energy_above_hull_meV_per_atom": 31, "band_gap_eV": 0.62, "gap_is_direct": false, "least_direct_gap_eV": 0.69, "density_g_per_cm3": 5.34, "volume_Å3_per_atom": 33.55, "magnetic_order": "antiferromagnetic", "kind_of_order_is_decided_in_this_method": false, "net_moment_μB_per_formula_unit": 0.0, "band_gap_with_spin_orbit_eV": 0.54, "dimensions_of_bonding": 3, "is_polar": false, "nearest_neighbours_Å": {"U–Br": 2.7, "Ag–I": 2.78}, "neighbours": {"Ag1": "2 I at 2.78 Å (180° apart) and 4 Br at 3.16 Å [AgI₂Br₄ octahedron, uneven bonds, angles 84 to 96°]", "Ag2": "2 I at 2.81 Å and 4 Br (2 at 2.99 and 2 at 3.16 Å) [AgI₂Br₄ octahedron, uneven bonds, angles 78 to 102°]", "U": "6 Br (4 at 2.70 and 2 at 2.72 Å) [UBr₆ octahedron]", "I": "3 Ag (1 at 2.78 and 2 at 2.81 Å)", "Br1": "1 U at 2.72 Å and 2 Ag at 2.99 Å", "Br2": "1 U at 2.70 Å and 2 Ag at 3.16 Å"}, "lowest_mixture_of_other_formulas": [{"formula": "AgUBr6", "space_group": "C2/m", "share_of_atoms": 0.667, "formation_energy_eV_per_atom": -1.164, "structure_is_by_analogy": true}, {"formula": "AgI", "space_group": "P6_3mc", "share_of_atoms": 0.333, "formation_energy_eV_per_atom": -0.311, "structure_is_from": "the Materials Project"}], "energy_above_that_mixture_meV_per_atom": 31}, "structure": {"cell": {"a": 15.022, "b": 8.268, "c": 6.571, "beta": 99.44}, "sites": [["Ag", "2a", 0, 0, 0], ["Ag", "4f", 0.25, 0.25, 0.5], ["U", "2d", 0, 0.5, 0.5], ["I", "4i", 0.1699, 0, 0.243], ["Br", "4i", 0.368, 0, 0.7388], ["Br", "8j", 0.0855, 0.265, 0.7436]], "relaxed_in": "r²SCAN+U (U = 1 eV on uranium)", "before_relaxation": {"source": "a calculated one from the Alexandria database", "space_group": "C2/m", "cell": {"a": 15.782, "b": 8.355, "c": 6.96, "beta": 107.22}, "sites": [["Ag", "2a", 0, 0, 0], ["Ag", "4f", 0.25, 0.25, 0.5], ["U", "2d", 0, 0.5, 0.5], ["I", "4i", 0.17, 0, 0.2467], ["Br", "4i", 0.3863, 0, 0.7298], ["Br", "8j", 0.0961, 0.2683, 0.7369]]}}, "notes_on_the_results": {"notes": ["The lowest orders that were compared lie within 1 meV per magnetic atom of each other, so in this method the crystal would order only below about 10 K, if at all, unless other pairs of spins couple more strongly.", "Through its 2 I and 4 Br, Ag1 shares corners with 8 Ag (Ag–I/Br–Ag 127 to 131°) and 4 U. Through its 2 I and 4 Br, Ag2 shares edges with 2 Ag and 2 U, and corners with 4 Ag (Ag–I/Br–Ag 127 to 131°). Through its 6 Br, U shares edges with 4 Ag, and corners with 4 Ag.", "The formation energy is relative to fcc Ag, uranium's fitted energy, solid I₂ and solid Br₂.", "The magnetic order is undecided, since the lowest states are too close to rank with confidence.", "Occupations of the f shells' natural orbitals, out of 1 for each spin, with U = 1 eV on uranium: U, majority 1.00, 0.31 × 2, 0.26, 0.08 × 3 and minority 0.15, 0.14 × 2, 0.07 × 3, 0.00. These 5f orbitals are found without spin–orbit coupling, which would mix them, so the real states are combinations of them.", "The electrons with a U may settle in several states, and this is the lowest that a search found in this cell.", "Spin–orbit coupling changes the gap by at most a third, and on average narrows the direct gaps by under a third of the least one, so the bands are taken not to be inverted by it. Its band edges weren't searched for again with spin–orbit coupling, so its gap with that may be too wide."]}, "run_times": {"relaxation_and_ground_state": ["The learned potential PET-OMat, first guess at the structure, which DFT may not use (12 atoms): 9 s on 4 vCPUs (Intel Xeon).", "r²SCAN+U single point, 10 runs: from 53 s (12 atoms, 30 k-points, light settings) to 91 s (24 atoms, 8 k-points, spin-polarised, light settings) on 4 vCPUs (Intel Xeon), summing to 12 min.", "r²SCAN+U single point, 13 runs (spin-polarised): from 14 s (24 atoms, 15 k-points, light settings) to 1.7 min (24 atoms, 48 k-points) on 16 vCPUs, summing to 9.0 min.", "r²SCAN+U search for the lowest filling of the orbitals, 2 runs (spin-polarised, light settings): 53 s (24 atoms, 4 k-points) and 2.0 min (12 atoms, 6 k-points) on 4 vCPUs (Intel Xeon).", "r²SCAN+U relaxation, 4 runs (spin-polarised): from 87 s (12 atoms, 48 k-points, 2 steps) to 17 min (24 atoms, 30 k-points, 17 steps) on 16 vCPUs, summing to 25 min.", "r²SCAN+U single point with band energies, 4 runs (24 atoms, spin-polarised): from 46 s (48 k-points, bands at 26 k-points) to 3.5 min (48 k-points, bands at 85 k-points) on 16 vCPUs, summing to 7.7 min.", "r²SCAN+U+SOC single point with band energies (24 atoms, 16 k-points, bands at 11 k-points): 8.9 min on 16 vCPUs (Intel Xeon).", "Together these used 15 vCPU-hours."]}}